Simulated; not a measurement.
{"formula": "In2S3", "space_group": "I4_1/amd", "property": "phonon spectrum", "method": {"name": "harmonic phonons by finite displacements in r²SCAN", "program": "The DFT code for the forces and phonopy 4.13 for the interpolation, with our own scripts for the force constants and sums", "known_error": "In our tests of r²SCAN on insulators without moments, the highest optical frequency at Γ, without any longitudinal shift, was typically 1.3% from the measured one (91 crystals) and the entropy at 298 K 1.2% (62), with nine in ten within about 6 and 4%, but one soft polar mode was 30% too low."}, "notes": ["The force constants are from frozen waves at 4 distinct wavevectors, on a superlattice that is at least 15 Å across.", "The LO–TO splitting is from Born charges and ε∞ found by perturbation theory with r²SCAN.", "The sums over the modes are given whether or not the crystal survives to each temperature, and leave out anharmonicity and thermal expansion.", "An instability between the calculated wavevectors could be missed, as could a weak one to a uniform strain.", "The Debye temperature is that of a Debye spectrum with the same mean frequency, and can lie far from the usual one, which rests on the sound waves.", "The dispersion's lines are in the reciprocal axes of the conventional cell, and run from Γ up to the wave that doubles the primitive cell. A point with * is interpolated, which is least sure for the lowest branches, and can make a real mode imaginary. At ζ = 0 the longitudinal modes have their shift for that direction. Only the lowest and the highest modes are listed, and … stands for the rest.", "Wavevectors q are in the reciprocal axes of the conventional cell.", "The remaining notes are on the crystal's structure and ground state.", "The gap in r²SCAN is typically 20 to 30% too narrow, by our tests."], "structure": {"origin_choice": 2, "cell": {"a": 7.678, "c": 32.653}, "sites": [["In", "8c", 0, 0, 0], ["In", "8e", 0, 0.25, 0.2045], ["In", "16h", 0, 0.018, 0.6679], ["S", "16h", 0, 0.0066, 0.7493], ["S", "16h", 0, 0.0118, 0.0778], ["S", "16h", 0, 0.0217, 0.4129]], "relaxed_in": "r²SCAN", "starting_structure": "a measured one from the Crystallography Open Database"}, "values": {"has_imaginary_modes": false, "highest_frequency_cm-1": 365, "optical_frequencies_at_gamma_cm-1": [38, 38, 45, 47, 47, 48, 49, 49, 55, 55, 59, 59, 66, 66, 68, 75, 76, 76, 78, 79, 79, 83, 86, 86, 91, 93, 94, 95, 95, 103, 104, 104, 116, 125, 125, 127, 127, 138, 151, 154, 162, 165, 165, 167, 170, 171, 171, 172, 172, 172, 181, 183, 183, 184, 189, 189, 198, 198, 198, 198, 209, 209, 212, 214, 214, 216, 216, 216, 216, 219, 221, 221, 222, 243, 248, 248, 248, 250, 251, 254, 258, 258, 261, 261, 262, 262, 264, 264, 266, 266, 272, 274, 274, 291, 291, 291, 298, 299, 299, 300, 300, 301, 303, 305, 306, 309, 317, 317, 320, 321, 321, 350, 353, 355, 355, 359, 364], "frequencies_at_zone_boundary_cm-1": {"q = (0, 0, 1)": [26, 26, 27, 27, 40, 40, 47, 47, 48, 48, 49, 49, 51, 51, 63, 63, 67, 67, 76, 76, 76, 76, 81, 81, 82, 82, 87, 87, 96, 96, 96, 96, 109, 109, 111, 111, 117, 117, 131, 131, 142, 142, 160, 160, 165, 165, 168, 168, 171, 171, 177, 177, 178, 178, 182, 182, 182, 182, 191, 191, 195, 195, 205, 205, 210, 210, 214, 214, 215, 215, 219, 219, 221, 221, 234, 234, 248, 248, 248, 248, 257, 257, 258, 258, 258, 258, 260, 260, 262, 262, 265, 265, 270, 270, 274, 274, 291, 291, 297, 297, 299, 299, 301, 301, 303, 303, 305, 305, 317, 317, 321, 321, 325, 325, 353, 353, 357, 357, 363, 363], "q = (1/2, 0, 1/2)": [31, 34, 35, 38, 46, 46, 47, 48, 51, 51, 53, 55, 58, 58, 60, 69, 71, 72, 72, 73, 74, 82, 82, 87, 87, 87, 89, 92, 96, 103, 103, 104, 114, 115, 116, 121, 125, 128, 128, 135, 143, 144, 145, 145, 149, 160, 166, 167, 174, 177, 178, 179, 183, 186, 186, 187, 188, 189, 199, 200, 200, 201, 205, 207, 207, 210, 210, 211, 212, 214, 216, 219, 220, 221, 234, 237, 238, 244, 244, 251, 251, 254, 256, 256, 258, 258, 260, 260, 261, 262, 268, 268, 270, 275, 276, 279, 288, 288, 292, 298, 298, 298, 300, 300, 302, 304, 305, 308, 317, 318, 319, 319, 338, 343, 345, 352, 353, 354, 362, 363], "q = (1/2, 1/2, 0)": [43, 43, 45, 45, 51, 51, 57, 57, 59, 59, 61, 61, 62, 62, 64, 64, 71, 71, 72, 72, 85, 85, 89, 89, 95, 95, 96, 96, 106, 106, 110, 110, 115, 115, 119, 119, 119, 119, 126, 126, 138, 138, 146, 146, 147, 147, 149, 149, 176, 176, 181, 181, 187, 187, 197, 197, 199, 199, 200, 200, 204, 204, 204, 204, 205, 205, 213, 213, 216, 216, 228, 228, 230, 230, 237, 237, 240, 240, 242, 242, 253, 253, 255, 255, 260, 260, 260, 260, 266, 266, 269, 269, 278, 278, 279, 279, 291, 291, 294, 294, 295, 295, 298, 298, 298, 298, 303, 303, 303, 303, 338, 338, 338, 338, 347, 347, 347, 347, 365, 365]}, "dispersion_cm-1": {"(ζ, 0, 0)": {"ζ = 0": [0, 0, 0, 38, 39, 45, 47, 47, 48, 49, 49, 55, 55, 59, 59, 66, 67, 68, 75, 76, "…", 353, 355, 355, 359, 364], "ζ = 1/2*": [30, 34, 35, 40, 42, 46, 47, 48, 51, 53, 55, 56, 56, 58, 60, "…", 353, 353, 354, 362, 363], "ζ = 1": [26, 26, 27, 27, 40, 40, 47, 47, 47, 47, 49, 49, 51, 51, 63, 63, 67, 67, 76, 76, 77, 77, 81, 81, 82, 82, 87, 87, 96, 96, "…", 321, 321, 325, 325, 353, 353, 357, 357, 363, 363]}, "(ζ, ζ, 0)": {"ζ = 0": [0, 0, 0, 38, 39, 45, 47, 47, 48, 49, 49, 55, 55, 59, 59, 66, 67, 68, 75, 76, "…", 353, 355, 355, 359, 364], "ζ = 1/4*": [35, 35, 39, 39, 49, 49, 50, 51, 52, 54, 55, 57, 58, 59, 62, 64, 68, "…", 352, 352, 353, 362, 363], "ζ = 1/2": [43, 43, 45, 45, 51, 51, 57, 57, 59, 59, 61, 61, 62, 62, 64, 64, 71, 71, 72, 72, 85, 85, 89, 89, 95, 95, 95, 95, 106, 106, "…", 338, 338, 338, 338, 347, 347, 347, 347, 365, 365]}, "(0, 0, ζ)": {"ζ = 0": [0, 0, 0, 38, 38, 45, 47, 47, 48, 49, 49, 55, 55, 59, 59, 66, 67, 68, 75, 76, 77, 78, "…", 355, 355, 359, 360, 364], "ζ = 1/2*": [14, 14, 21, 35, 35, 45, 47, 47, 48, 49, 49, 53, 53, 57, 62, 62, 67, 68, 75, 76, 76, "…", 354, 356, 358, 361, 364], "ζ = 1": [26, 26, 27, 27, 40, 40, 47, 47, 47, 47, 49, 49, 51, 51, 63, 63, 67, 67, 76, 76, 77, 77, 81, 81, 82, 82, 87, 87, 96, 96, "…", 321, 321, 325, 325, 353, 353, 357, 357, 363, 363]}}, "density_of_states": {"bin_width_cm-1": 20, "percent_of_modes": [0, 2, 9, 7, 7, 6, 4, 4, 5, 7, 9, 4, 8, 8, 6, 6, 3, 4, 2]}, "mean_frequency_cm-1": 191, "mean_frequency_by_element_cm-1": {"In": 117, "S": 239}, "debye_temperature_of_the_mean_frequency_K": 366, "widest_gap_cm-1": 7, "branch_groups": [{"branches": 96, "range_cm-1": [0, 280], "kinetic_energy_percent": {"S": 53, "In": 47}}, {"branches": 24, "range_cm-1": [287, 365], "kinetic_energy_percent": {"S": 89, "In": 11}}], "zero_point_energy_meV_per_atom": 35.4, "vibrational_free_energy_meV_per_atom": {"50 K": 35, "100 K": 31, "200 K": 12, "298 K": -16, "600 K": -146, "1000 K": -377}, "vibrational_entropy_J_per_K_mol_atoms": {"50 K": 4.1, "100 K": 11.2, "200 K": 23.5, "298 K": 32.3, "600 K": 49.0, "1000 K": 61.5}, "isochoric_heat_capacity_J_per_K_mol_atoms": {"50 K": 6.7, "100 K": 14.1, "200 K": 20.9, "298 K": 22.9, "600 K": 24.4, "1000 K": 24.8}, "isochoric_specific_heat_at_298_K_J_per_g_K": 0.352, "mean_on_site_force_constant_N_per_m": {"In": 128, "S": 119}, "rms_displacement_along_one_axis_at_298_K_Å": {"In": 0.112, "S": 0.103}, "rms_displacement_along_one_axis_at_0_K_Å": {"In": 0.042, "S": 0.052}, "rms_displacement_by_axis_at_298_K_Å": {"In": {"c": 0.109, "perpendicular to c": 0.113}, "S": {"c": 0.102, "perpendicular to c": 0.104}}}, "measured": ["The measured heat capacity is 22.92 J/(K·mol of atoms), at 298.15 K, by relaxation and Tian–Calvet calorimetry (Růžička et al., Materials, 2024).", "The measured standard entropy is 31.92 J/(K·mol of atoms), at 298.15 K, from low-temperature heat capacities (Růžička et al., Materials, 2024).", "The measured highest Raman-active phonon that isn't an LO mode is 365 cm⁻¹, by Raman spectroscopy, on a film (Ali et al., Scientific Reports, 2022).", "A measured heat capacity is at constant pressure, and so tends to lie above one at constant volume. It also includes any share of the spins and of the conduction electrons.", "A measured entropy includes any share of the spins and of the conduction electrons, and what expansion adds, which a value at a fixed volume leaves out.", "A measured frequency includes anharmonicity, which a harmonic one leaves out, and a mode that the measurement doesn't see can lie higher.", "Measured: heat capacity 118 J/(mol K), or 23.6 J/(K·mol of atoms) (298.15 K).", "Measured: heat capacity 118 J/(mol K) (298.15 K, evaluated compilation).", "Measured: heat capacity 118 J/(mol K) (298.15 K).", "Measured: highest zone-centre phonon 367 cm⁻¹ (tetragonal defect spinel, Raman scattering).", "Measured: highest zone-centre phonon 368 cm⁻¹ (beta, 300 K, Raman).", "Measured: standard entropy 163.6 J/(mol K) (298.15 K, evaluated compilation).", "Measured: standard entropy 164 J/(mol K) (298 K)."], "ground_state": {"method": "r²SCAN", "program": "dft", "energy_above_hull_meV_per_atom": 0, "magnetic_order": "none"}, "notes_on_the_results": {"notes": ["The optical frequencies at Γ are without the shift of the longitudinal modes, which takes none above the highest.", "The zone's boundary is listed only where a wave doubles the cell. The softest mode there has 73% of its kinetic energy on In and 27% on S, and moves the atoms mostly perpendicular to c. In moves furthest."]}, "run_times": {"this_property": ["r²SCAN single point, 87 runs: from 16 s (40 atoms, 4×4×4 k-mesh) to 3.1 min (80 atoms, 32 k-points) on 16 vCPUs (AMD EPYC), summing to 2.8 h.", "r²SCAN DFPT permittivity and Born charges with their ground state (40 atoms, 25 k-points, further k-points of its own for the field's response): 1.7 min on 16 vCPUs (AMD EPYC).", "phonopy, phonon spectrum and thermal properties from given force constants (40 atoms): 8 s on 4 vCPUs (AMD EPYC).", "phonopy, phonon density of states from given force constants (40 atoms): 4 s on 4 vCPUs (AMD EPYC).", "phonopy, phonon dispersion from given force constants (40 atoms): 2 s on 4 vCPUs (AMD EPYC).", "Together these used 45 vCPU-hours."]}}